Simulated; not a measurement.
{"formula": "SrB6", "space_group": "Pm-3m", "property": "relaxed structure and ground state", "method": {"name": "HSEsol", "program": "dft", "in_general": "The crystal is relaxed with density functional theory in a plane-wave PAW code, using HSEsol, a hybrid of PBEsol with a quarter of exact exchange at short range, with spin. DFT starts from a learned potential's guess (PET-MAD or PET-OMat) where that lies near the starting structure, and from the starting structure too where the guess goes far. A few collinear magnetic orders are tried wherever a moment survives, and the relaxation keeps the starting symmetry unless such an order lowers it. All this is at 0 K, for perfectly ordered crystals, without zero-point energy, spin–orbit coupling, a Hubbard U or long-range dispersion forces. Here r²SCAN relaxes each crystal first and searches its magnetic orders. HSEsol then relaxes it again on a coarser k-mesh, and its energy is corrected to the usual mesh by the change that r²SCAN shows between the two. In HSE06, where we tested it, that leaves an error of about 2 meV per atom in an insulator, and up to 20 in a metal. Where both functionals give a crystal no moments and a gap of over 0.15 eV, and r²SCAN shows that the coarser mesh displaces its structure, that is corrected in the same way.", "caveats": ["HSEsol keeps HSE06's screening length, which HSE06's authors chose partly by its agreement with 13 solids' measured band gaps, and this crystal may have been among them."]}, "values": {"volume_Å3_per_atom": 10.33, "density_g_per_cm3": 3.5, "formation_energy_eV_per_atom": -0.479, "band_gap_eV": 0.33, "least_direct_gap_eV": 0.33, "magnetic_order": "none"}, "structure": {"cell": {"a": 4.166}, "sites": [["Sr", "1a", 0, 0, 0], ["B", "6f", 0.2037, 0.5, 0.5]], "relaxed_in": "HSEsol", "starting_structure": "a measured one from the Crystallography Open Database", "before_relaxation": {"space_group": "Pm-3m", "cell": {"a": 4.19}, "sites": [["Sr", "1a", 0, 0, 0], ["B", "6f", 0.207, 0.5, 0.5]]}}, "measured": ["Measured at an unlisted temperature: a = 4.190 Å (Wyckoff, The Structure of Crystals, supplement to the second edition, 1935; COD 5910016). Cells that old were often given in kX units, and so may be 0.2% too short. The relaxed volume is 1.7% smaller. In the measured cell, the relaxed fractional coordinates put every atom within 0.02 Å of its measured place."], "notes_on_the_results": {"notes": ["Relaxed SrB₆: space group Pm-3m, 7 atoms in the primitive cell, 10.33 Å³ per atom, 3.50 g/cm³", "Neighbours: Sr has 24 B at 3.07 Å. B has 5 B (1 at 1.70 and 4 at 1.75 Å) and 4 Sr at 3.07 Å.", "Formation energy: −0.479 eV per atom, from fcc Sr (space group Fm-3m, ferromagnetic in the lowest state that our search found in HSEsol, unlike the real metal) and α-rhombohedral B (space group R-3m).", "Magnetism: no moments.", "r²SCAN had relaxed the crystal to 10.50 Å³ per atom.", "Band gap (HSEsol): 0.33 eV, direct, at X. On this structure r²SCAN has no gap."]}, "run_times": {"this_calculation": ["The learned potential PET-MAD, first guess at the structure, which DFT may not use (7 atoms): 11 s on 4 vCPUs (Intel Xeon).", "r²SCAN single point, 9 runs (7 atoms): from 3 s (256 k-points, light settings) to 12 s (256 k-points, spin-polarised, light settings) on 4 vCPUs, summing to 41 s.", "r²SCAN relaxation (7 atoms, 500 k-points, 7 steps): 5 s on 4 vCPUs (Intel Xeon 6975P-C).", "HSEsol relaxation (7 atoms, 108 k-points, 5 steps): 28 s on 16 vCPUs (Intel Xeon).", "r²SCAN single point with band energies, 4 runs (7 atoms, 686 k-points): from 3 s (bands at 10 k-points) to 6 s (bands at 338 k-points) on 4 vCPUs (AMD EPYC), summing to 16 s.", "HSEsol single point (7 atoms, 256 k-points): 4 s on 16 vCPUs (AMD EPYC).", "HSEsol single point with band energies, 2 runs (7 atoms, 256 k-points, bands at 4 k-points): 12 to 16 s each on 16 vCPUs (AMD EPYC).", "Together these used 21 vCPU-minutes."]}}